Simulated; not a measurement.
{"formula": "Li2MnNpCl8", "space_group": "P2/m", "property": "electric field gradients and quadrupole couplings", "method": {"name": "r²SCAN+U (U = 1.7 eV on Mn and 1 eV on Np)", "program": "dft", "known_error": "In our tests on 74 crystals, none a known magnet or with a U, 83 quadrupole couplings lay typically 10% from the measured ones, but small ones can be far off, and in four salts with nearly degenerate d orbitals Fe's Mössbauer splittings were mostly 1.6 to 3 times too large."}, "notes": ["The gradients are for atoms at rest. Vzz is the tensor's principal value of largest size. A coupling is the size of eQVzz/h, for the isotope's tabulated quadrupole moment Q (Stone, IAEA, INDC(NDS)-0833, 2021). A site's number counts its element's sites in the structure's order.", "Spin–orbit coupling is left out, which can move the gradients at and beside Np. In our tests it moved some heavy elements' by next to nothing, and Bi's in Bi₂Se₃ by over half.", "The gradients are those of the magnetic state, whose order, uneven filling of the orbitals or slight distortion can give a site a gradient or an asymmetry that the structure's symmetry forbids. Where it makes a site's atoms differ, the largest is given. An NQR line leaves out the hyperfine field of that order, which would split it.", "The remaining notes are on the crystal's structure and ground state.", "The ground state's moments on neptunium are the spins alone, without the orbital moments that spin–orbit coupling brings. The real moments on neptunium, and their order, may be quite different, or they may vanish.", "In our tests on five chlorides and bromides, the gap in r²SCAN with a U was up to 1.5 eV too narrow.", "r²SCAN+U can choose the wrong magnetic order, or give one to a crystal that really has none."], "caution": "The crystal's structure or ground state is in some doubt; see the notes after the results.", "values": {"sites": {"Li": {"Vzz_1e21_V_per_m2": 0.099, "asymmetry": 0.5, "isotope": "7Li", "quadrupole_coupling_size_MHz": 0.095, "highest_NQR_line_MHz": 0.05}, "Mn": {"Vzz_1e21_V_per_m2": -4.99, "asymmetry": 0.15, "isotope": "55Mn", "quadrupole_coupling_size_MHz": 39.8, "highest_NQR_line_MHz": 11.9}, "Np": {"Vzz_1e21_V_per_m2": null}, "Cl1": {"Vzz_1e21_V_per_m2": 8.21, "asymmetry": 0.62, "Vzz_axis": "towards a neighbouring Mn", "isotope": "35Cl", "quadrupole_coupling_size_MHz": 16.2, "highest_NQR_line_MHz": 8.61}, "Cl2": {"Vzz_1e21_V_per_m2": 5.56, "asymmetry": 0.57, "Vzz_axis": "towards a neighbouring Np", "isotope": "35Cl", "quadrupole_coupling_size_MHz": 11.0, "highest_NQR_line_MHz": 5.78}, "Cl3": {"Vzz_1e21_V_per_m2": -7.19, "asymmetry": 0.13, "Vzz_axis": "at 89° to its shortest bond (to Mn)", "isotope": "35Cl", "quadrupole_coupling_size_MHz": 14.2, "highest_NQR_line_MHz": 7.13}}}, "structure": {"cell": {"a": 6.046, "b": 7.718, "c": 6.257, "beta": 94.55}, "sites": [["Li", "2i", 0, 0.2203, 0], ["Mn", "1g", 0.5, 0, 0.5], ["Np", "1h", 0.5, 0.5, 0.5], ["Cl", "2m", 0.2265, 0, 0.1873], ["Cl", "2n", 0.2159, 0.5, 0.1683], ["Cl", "4o", 0.2788, 0.249, 0.6723]], "relaxed_in": "r²SCAN+U (U = 1.7 eV on Mn and 1 eV on Np)", "starting_structure": "a calculated one from the Alexandria database"}, "ground_state": {"method": "r²SCAN+U", "program": "dft", "energy_above_hull_meV_per_atom": 29, "magnetic_order": "antiferromagnetic"}, "notes_on_the_results": {"notes": ["In 10²¹ V/m², Vzz comes out as +11.8 (asymmetry 0.46) at Np. That isn't given as a value, since the f shell may be partly filled, and this calculation can't be relied on for which of its orbitals are filled.", "By Löwdin's projections, Cl1's p orbital along the axis of Vzz holds 1.84 electrons, and the two across it 1.95 each on average; Cl2's p orbital along the axis of Vzz holds 1.72 electrons, and the two across it 1.86 each on average; Cl3's p orbital along the axis of Vzz holds 1.88 electrons, and the two across it 1.78 each on average. These counts move charge from anions to cations, so they compare only between sites with like neighbours, and to about 0.03 electron. In our tests an imbalance of under 0.2 electron followed the gradient poorly.", "The remaining notes are on the crystal's structure and ground state.", "The crystal's relaxation began in space group P-1 with 12 atoms in the primitive cell, and ended within 0.03 Å of the higher symmetry of space group P2/m.", "The electrons with a U may settle in several states, and this is the lowest that a search found in this cell."]}, "run_times": {"this_property": ["r²SCAN+U single point with electric field gradients (24 atoms, 72 k-points, spin-polarised): 74 s on 16 vCPUs (Intel Xeon).", "r²SCAN+U single point (24 atoms, 72 k-points, spin-polarised): 59 s on 16 vCPUs (Intel Xeon).", "Together these used 35 vCPU-minutes."]}}